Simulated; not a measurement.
{"property": "formation energy and charge levels of a defect in a 2D semiconductor or insulator", "host": "monolayer GeSe (puckered)", "formula": "GeSe", "defect": "an adatom of C", "symbol": "C_ad", "series": ["Adatoms on monolayer GeSe, with what is put in changing", "Monolayers with C as an adatom, with the host changing"], "method": "Plane-wave PAW DFT in our DFT code, on a free-standing monolayer that repeats only in its plane, with no symmetry and no vibrations. r²SCAN+rVV10 made 121 rough relaxations in a cell of 48 sites at one k-point, from different sites, remade bonds, random moves and net spins, and from the lowest neutral shapes among 120 relaxations in a learned potential. The search had no starts from the learned potential PET-MAD. In 3,051 other cases its starts gave a neutral form over 0.1 eV (4% of a typical gap) below the other first starts' in 1.0%, and such a form of another defect in 2.4%. That test covered only neutral states. r²SCAN+rVV10 relaxed the lowest few at each charge in the main cell of 100 sites at Γ, and HSE06, which has no dispersion here, relaxed the lowest few of those, and each charge's shape at the next. r²SCAN+rVV10 also tried HSE06's lowest. rev-vdW-DF2 relaxed only r²SCAN+rVV10's lowest, or failing that HSE06's. Each of these three functionals has its own lattice, which is held. Forces were brought under 0.025 eV/Å. The charges from −2 to +2 were tried. The screened hybrid is a single point on HSE06's structure. It is r²SCAN with a share of exact exchange that follows the sheet's calculated screening, from 8% at short range to 100% at long range. Spin–orbit coupling is only in the values that name it, which are single points with any moment along the normal. Each listed charge's lowest state in the main cell was tested by our DFT code's search for lower electronic states. A charged cell is corrected to a lone defect by our own form of the dielectric-slab correction (after Komsa and others, Phys. Rev. X 4, 031044), with r²SCAN+rVV10's static polarisabilities and the far atoms' potentials.", "lab_check_and_known_error": "This kind missed its lab check for levels, sites and ionisation energies, and passed it for the type of doping. The levels were measured by tunnelling in Mo and W dichalcogenides on substrates, while these sheets are free, and are themselves uncertain by 0.1 to 0.35 eV. With spin–orbit shifts added, HSE06's one-electron levels missed 21 measured depths by 0.30 eV on average (14% of the gap, against a mark of 10%), mostly by being shallower, and ordered 87% of clearly different pairs rightly. Its charge transition levels missed 12 by 0.29 eV (15%), the screened hybrid's by 0.27 (14%), and both ordered only 55% rightly. HSE06 had the measured type of doping in 24 of 26 cases, and the site, shape or spin in 10 of 14, some of them measured on thicker crystals, and two hosts' ionisation energies missed by 3% on average. Before doubtful measurements were set aside those were 25 of 29, 10 of 15 and, for three hosts, 6%. No formation energy was checked against a measurement. In r²SCAN+rVV10, and mostly in Mo and W dichalcogenides, a cell about twice as large moved formation energies and levels by 0.02 eV on average (under 1% of the mean energy or gap), though a shallow carrier's can move by 0.2. In that functional VASP repeated 49 formation energies to 0.02 eV on average (0.7% of their mean size), and 99 levels to under 0.01 eV (0.3% of the gap). In 59 cases from across this kind, a search with three times the starts found an HSE06 state that was over 0.1 eV lower (4% of a typical gap) at 10 of 195 charges, by up to 0.85 eV, though at none in a Mo or W dichalcogenide.", "definitions": "A defect counts as named while its guests stay near their sites and no other atom leaves its own by most of a bond. Other defects of the same atoms, such as swaps, weren't searched in full. Charge transition levels are thermodynamic, between the lowest shapes and spins found at each charge, and include the weakly screened energy of charging a sheet in vacuum. Of the band gaps, only the screened hybrid's and G₀W₀'s have that energy too, so a level just beyond another method's edge (a negative depth) can be inside a free sheet's gap. The screened hybrid's depths can be a few tenths of an eV too large, as its gap is mostly wider than G₀W₀'s and lacks spin–orbit coupling. A substrate or a dielectric would narrow the gap, and make donors and acceptors shallower. A carrier spreads over the cell if its mean weight on the outer half of the atoms is over 60% of that on all. A charge that is only such a carrier isn't counted, and a method that doesn't hold a charge has no value for its levels. A defect that is positive at mid-gap acts as a donor, and one that is negative as an acceptor, while a neutral one may still be a deep trap. There two charges are given where a level lies within 0.1 eV, and a neutral defect's spread carrier counts as given up. The screening length is 2π times the in-plane polarisability. One-electron levels are Kohn–Sham eigenvalues above that method's valence band, aligned by the far atoms with no charge correction. They're among the ten bands on either side of the last filled one, less those that spread over the cell. Without spin or spin–orbit coupling each holds two electrons. HSE06's solid reservoirs have r²SCAN+rVV10's cells, which are scaled to its own minimum unless they hold layers, chains or molecules. In a limit that is rich in one of the host's elements, the monolayer sets the other's, and no further compound is considered. A method in which the monolayer is unstable against its elements has no such limits. Heights count from the bent sheet, and nearest atoms are in Å from the defect's middle, with z along the normal. Moments are Hirshfeld's. A small v is a vacancy.", "notes": ["In HSE06 and r²SCAN+rVV10 neutral C_ad is metastable, since the same atoms are lower as another defect, which is described at the end. No barrier between them was calculated, and no other neutral value is of that form.", "C_ad(+2) is counted, in r²SCAN+rVV10 and the runs that start from it, with another shape. There: One C lies 0.45 Å beyond the sheet's outer plane of atoms, in a hollow, with 1 Se at 1.91 Å and 2 Ge at 1.99 Å. The sheet bends by 0.7 Å across the cell.", "C_ad(+2) fits the model of its charge poorly, so its correction is less sure.", "C_ad(+2) ended with another shape in rev-vdW-DF2 than it started with.", "C_ad(0) ended with another shape in rev-vdW-DF2 than it started with.", "C_ad(-1) ended with another shape in rev-vdW-DF2 than it started with.", "C_ad(-2) fits the model of its charge poorly, so its correction is less sure.", "C_ad(-2) ended with another shape in rev-vdW-DF2 than it started with."], "host_values": {"lattice_constants_Å": {"HSE06": [3.798, 4.605], "r²SCAN+rVV10": [3.765, 4.633], "rev-vdW-DF2": [3.96, 4.285]}, "bonds_in_HSE06_Å": {"Ge–Se": [2.52, 2.57]}, "band_gap_eV": {"HSE06": 1.91, "screened hybrid": 2.65, "r²SCAN+rVV10": 1.61, "rev-vdW-DF2": 1.19, "r²SCAN+rVV10 with spin–orbit coupling": 1.57, "G₀W₀ from r²SCAN, on HSE06's structure": 2.65}, "valence_band_from_the_vacuum_eV": {"HSE06": -5.12, "screened hybrid": -5.51, "r²SCAN+rVV10": -4.99, "rev-vdW-DF2": -4.71, "r²SCAN+rVV10 with spin–orbit coupling": -4.97}, "static_screening_length_in_r²SCAN+rVV10_Å": 46.0, "carriers_trapped_by_the_perfect_sheet": {"about": "In the same cells and methods, the sheet with no defect was searched for a pair of holes or of electrons that traps itself, from joined atoms and broken bonds, and in HSE06 for a single carrier, from a few distortions. A positive depth means that they are lower trapped than in the band, and a negative one that the state is metastable. No barrier to trapping was calculated, and none of this was checked against a measurement.", "states": [{"carriers": "an electron", "structure_in_HSE06": "No bond is made or broken. The largest moment is 0.23 μB, on Ge.", "transition": "(0/-1)", "below_the_conduction_band_eV": {"HSE06": -0.34, "screened hybrid": 0.04}}, {"carriers": "two electrons", "structure_in_HSE06": "Of the host's atoms, these have drawn together: Ge–Ge from 3.94 to 2.61 Å, Ge–Se from 3.45 to 2.61 Å and Ge–Se from 3.45 to 2.74 Å. Of the host's atoms, these have drawn apart: Ge–Se from 2.57 to 3.12 Å, Ge–Se from 2.57 to 3.16 Å and Ge–Se from 2.57 to 3.47 Å. The sheet bends by 0.3 Å across the cell.", "transition": "(0/-2)", "below_the_conduction_band_eV": {"HSE06": -0.17, "screened hybrid": 0.22, "r²SCAN+rVV10": -0.33}}]}, "formation_energy_eV_per_formula_unit": {"HSE06": -0.36, "r²SCAN+rVV10": -0.17, "rev-vdW-DF2": -0.29}}, "formation_energy_when_neutral_eV": {"caution": "Some of these results are doubtful; see the notes after them.", "from graphite": {"HSE06": 3.84, "r²SCAN+rVV10": 3.78, "rev-vdW-DF2": 3.78}, "notes_on_the_results": {"caution": ["At the charge 0 the same atoms were 0.9 eV lower as another defect, in HSE06, which isn't counted."]}}, "energy_released_as_the_free_neutral_atom_joins_the_sheet_eV": {"HSE06": 3.84, "r²SCAN+rVV10": 3.93, "rev-vdW-DF2": 4.03}, "charge_with_the_Fermi_level_at_mid_gap": {"HSE06": "0", "screened hybrid": "0", "r²SCAN+rVV10": "0", "rev-vdW-DF2": "0 or -1"}, "charges_stable_within_the_gap": {"HSE06": [0, -1, -2], "screened hybrid": [1, 0, -1, -2]}, "charge_transition_levels": [{"transition": "(+2/+1)", "caution": "Some of these results are doubtful; see the notes after them.", "from_the_vacuum_eV": {"HSE06": -5.33, "screened hybrid": -5.52, "r²SCAN+rVV10": -5.55, "r²SCAN+rVV10 with spin–orbit coupling": -5.56}, "above_the_valence_band_eV": {"HSE06": -0.21, "screened hybrid": -0.01, "r²SCAN+rVV10": -0.57, "r²SCAN+rVV10 with spin–orbit coupling": -0.59}, "below_the_conduction_band_eV": {"HSE06": 2.12, "screened hybrid": 2.66, "r²SCAN+rVV10": 2.17, "r²SCAN+rVV10 with spin–orbit coupling": 2.15}, "notes_on_the_results": {"caution": ["At the charge +2, r²SCAN+rVV10 has another shape or spin than HSE06, and rev-vdW-DF2 starts from that. At the charge +2 the same atoms were 0.5 eV lower as another defect, in r²SCAN+rVV10's rough search, which isn't counted. At the charge +1 the same atoms were 1.0 eV lower as another defect, in HSE06, which isn't counted."]}}, {"transition": "(+1/0)", "caution": "Some of these results are doubtful; see the notes after them.", "from_the_vacuum_eV": {"HSE06": -5.29, "screened hybrid": -5.33, "r²SCAN+rVV10": -5.26, "r²SCAN+rVV10 with spin–orbit coupling": -5.25}, "above_the_valence_band_eV": {"HSE06": -0.17, "screened hybrid": 0.19, "r²SCAN+rVV10": -0.27, "r²SCAN+rVV10 with spin–orbit coupling": -0.28}, "below_the_conduction_band_eV": {"HSE06": 2.08, "screened hybrid": 2.47, "r²SCAN+rVV10": 1.88, "r²SCAN+rVV10 with spin–orbit coupling": 1.85}, "notes_on_the_results": {"caution": ["At the charge +1 the same atoms were 1.0 eV lower as another defect, in HSE06, which isn't counted. At the charge 0 the same atoms were 0.9 eV lower as another defect, in HSE06, which isn't counted."]}}, {"transition": "(0/-1)", "caution": "Some of these results are doubtful; see the notes after them.", "from_the_vacuum_eV": {"HSE06": -3.73, "screened hybrid": -3.84, "r²SCAN+rVV10": -3.85, "rev-vdW-DF2": -4.02, "r²SCAN+rVV10 with spin–orbit coupling": -3.85}, "above_the_valence_band_eV": {"HSE06": 1.38, "screened hybrid": 1.67, "r²SCAN+rVV10": 1.14, "rev-vdW-DF2": 0.69, "r²SCAN+rVV10 with spin–orbit coupling": 1.12}, "below_the_conduction_band_eV": {"HSE06": 0.53, "screened hybrid": 0.98, "r²SCAN+rVV10": 0.47, "rev-vdW-DF2": 0.5, "r²SCAN+rVV10 with spin–orbit coupling": 0.45}, "notes_on_the_results": {"caution": ["At the charge 0 the same atoms were 0.9 eV lower as another defect, in HSE06, which isn't counted. At the charge -1 the same atoms were 1.2 eV lower as another defect, in r²SCAN+rVV10, which isn't counted."]}}, {"transition": "(-1/-2)", "caution": "Some of these results are doubtful; see the notes after them.", "from_the_vacuum_eV": {"HSE06": -3.5, "screened hybrid": -3.49, "r²SCAN+rVV10": -3.46, "rev-vdW-DF2": -3.47, "r²SCAN+rVV10 with spin–orbit coupling": -3.46}, "above_the_valence_band_eV": {"HSE06": 1.61, "screened hybrid": 2.02, "r²SCAN+rVV10": 1.53, "rev-vdW-DF2": 1.24, "r²SCAN+rVV10 with spin–orbit coupling": 1.51}, "below_the_conduction_band_eV": {"HSE06": 0.29, "screened hybrid": 0.63, "r²SCAN+rVV10": 0.07, "rev-vdW-DF2": -0.05, "r²SCAN+rVV10 with spin–orbit coupling": 0.05}, "notes_on_the_results": {"caution": ["At the charge -1 the same atoms were 1.2 eV lower as another defect, in r²SCAN+rVV10, which isn't counted. At the charge -2 the same atoms were 1.6 eV lower as another defect, in r²SCAN+rVV10's rough search, which isn't counted."]}}], "agreement_of_the_methods": "HSE06, r²SCAN+rVV10 and rev-vdW-DF2 agree on the sign of the formation energy from the elements, and span 0.06 eV, or 2% of the largest. HSE06, screened hybrid, r²SCAN+rVV10 and rev-vdW-DF2 agree on its charge at mid-gap, though a level lies close to there. From the vacuum, the 3 functionals' (+2/+1) levels span 0.22 eV, or 12% of HSE06's gap. From the vacuum, the 3 functionals' (+1/0) levels span 0.07 eV, or 4% of HSE06's gap. From the vacuum, the 4 functionals' (0/-1) levels span 0.29 eV, or 15% of HSE06's gap. From the vacuum, the 4 functionals' (-1/-2) levels span 0.04 eV, or 2% of HSE06's gap.", "states": [{"charge": 2, "method": "HSE06", "net_spin_μB": 0, "structure": "One C lies 0.52 Å beyond the sheet's outer plane of atoms, in a hollow, with 1 Ge at 1.92 Å and 2 Se at 1.95 Å. Of the host's atoms, these have drawn apart: Ge–Se from 2.57 to 3.48 Å (×2). The sheet bends by 0.3 Å across the cell.", "Bader_charges_e": ["C -0.81"], "one_electron_levels_in_the_gap_eV": {"HSE06": [], "r²SCAN+rVV10 with spin–orbit coupling": ["0.79 (×2): empty", "1.38 (×2): empty"]}, "charge_correction_eV": 2.15, "nearest_atoms": ["C 0.00 0.00 1.53", "Ge 0.00 -1.71 0.66", "Se 1.57 0.96 0.90", "Se -1.57 0.96 0.90", "Ge 0.00 3.03 1.07", "Se 0.00 -1.13 -1.75", "Se 1.88 -3.14 1.07", "Se -1.88 -3.14 1.07", "Ge 1.84 0.64 -1.67", "Ge -1.84 0.64 -1.67"], "next_states_found": [{"higher_by_eV": {"HSE06": 0.01}, "net_spin_μB": 0, "structure": "One C lies 0.42 Å beyond the sheet's outer plane of atoms, in a hollow, with 1 Se at 1.90 Å and 2 Ge at 1.97 Å. The sheet bends by 0.7 Å across the cell."}]}, {"charge": 1, "method": "HSE06", "net_spin_μB": 1, "structure": "One C lies 0.46 Å beyond the sheet's outer plane of atoms, in a hollow, with 1 Se at 1.89 Å and 2 Ge at 1.94 and 2.03 Å. The sheet bends by 0.5 Å across the cell.", "largest_moments_μB": ["Ge 0.27", "Se 0.24", "C 0.10", "Ge 0.05"], "Bader_charges_e": ["C -1.03"], "one_electron_levels_in_the_gap_eV": {"HSE06": ["1.78: up, empty, 53% on Ge, 41% on Se, 7% on C", "0.72: down, empty, 46% on Se, 45% on Ge, 9% on C", "1.84: down, empty, 56% on Ge, 39% on Se, 5% on C"], "r²SCAN+rVV10 with spin–orbit coupling": ["0.35: empty", "1.31: empty", "1.38: empty"]}, "charge_correction_eV": 0.56, "nearest_atoms": ["C 0.00 0.00 1.33", "Se -0.08 1.64 0.41", "Ge 1.30 -1.20 0.53", "Ge -1.67 -1.04 0.86", "Se -0.22 -3.08 0.83", "Se 1.65 -0.58 -1.81", "Se -2.01 -0.58 -1.63", "Ge -0.23 1.10 -2.14", "Ge 1.78 3.41 1.05"], "next_states_found": [{"higher_by_eV": {"HSE06": 0.41}, "net_spin_μB": 1, "structure": "One Ge lies 0.24 Å outwards and 1.03 Å sideways from a site of Ge, with 2 Se at 2.53 and 2.56 Å and 1 Ge at 2.77 Å. From it, that site's other neighbours are 1 Se at 3.56 Å. One C lies 0.59 Å beyond the sheet's outer plane of atoms, in a hollow, with 1 Ge at 1.90 Å and 2 Se at 1.92 Å. Around a taken site of Ge, Se–Se has closed from 3.80 to 3.20 Å. Of the host's atoms, these have drawn apart: Ge–Se from 2.57 to 3.49 Å and Ge–Se from 2.57 to 3.60 Å. The sheet bends by 0.2 Å across the cell."}]}, {"charge": 0, "method": "HSE06", "net_spin_μB": 0, "structure": "One C lies 0.49 Å beyond the sheet's outer plane of atoms, in a hollow, with 1 Se at 1.88 Å and 2 Ge at 1.90 and 1.99 Å. Of the host's atoms, these have drawn apart: Ge–Se from 2.57 to 3.50 Å. The sheet bends by 0.3 Å across the cell.", "Bader_charges_e": ["C -1.14"], "one_electron_levels_in_the_gap_eV": {"HSE06": ["1.83: empty, 58% on Ge, 38% on Se"], "r²SCAN+rVV10 with spin–orbit coupling": ["1.41 (×2): empty"]}, "nearest_atoms": ["C 0.00 0.00 1.51", "Se -0.19 1.61 0.56", "Ge 1.16 -1.27 0.68", "Ge -1.75 -0.94 1.47", "Se -0.37 -3.11 1.12", "Se 1.42 -0.69 -1.68", "Se -2.23 -0.68 -1.20", "Ge -0.53 0.95 -1.96", "Ge 1.62 3.38 1.13", "Se 3.39 1.59 0.88"]}, {"charge": -1, "method": "HSE06", "net_spin_μB": 1, "structure": "One C lies 0.49 Å beyond the sheet's outer plane of atoms, in a hollow, with 1 Se at 1.86 Å and 2 Ge at 1.96 Å. Of the host's atoms, these have drawn apart: Ge–Se from 2.57 to 3.31 Å (×2). The sheet bends by 0.2 Å across the cell.", "largest_moments_μB": ["C 0.19", "Ge 0.18", "Ge 0.17", "Se 0.13"], "Bader_charges_e": ["C -1.16"], "one_electron_levels_in_the_gap_eV": {"HSE06": ["0.26: up, filled, 44% on Ge, 42% on Se, 14% on C", "1.12: down, empty, 49% on Ge, 34% on Se, 17% on C"], "r²SCAN+rVV10 with spin–orbit coupling": ["0.36: filled", "0.86: empty"]}, "charge_correction_eV": 0.58, "nearest_atoms": ["C 0.00 0.00 1.66", "Se 0.00 1.54 0.62", "Ge 1.52 -1.18 1.31", "Ge -1.52 -1.18 1.31", "Se 0.00 -3.23 1.41", "Se 1.81 -0.90 -1.30", "Se -1.81 -0.90 -1.30", "Ge 0.00 0.71 -1.90", "Ge -1.99 3.17 1.21", "Ge 1.99 3.17 1.21"], "next_states_found": [{"higher_by_eV": {"HSE06": 0.14}, "net_spin_μB": 1, "structure": "One C lies 0.24 Å beyond the sheet's outer plane of atoms, in a hollow, with 1 Se at 1.86 Å and 2 Ge at 2.01 Å. Of the host's atoms, these have drawn apart: Ge–Se from 2.57 to 3.35 Å and Ge–Se from 2.57 to 3.36 Å. The sheet bends by 0.2 Å across the cell."}]}, {"charge": -2, "method": "HSE06", "net_spin_μB": 0, "structure": "One C lies 0.44 Å beyond the sheet's outer plane of atoms, in a hollow, with 1 Se at 1.85 Å and 2 Ge at 1.93 Å. Of the host's atoms, these have drawn apart: Ge–Se from 2.57 to 3.47 Å (×2). The sheet bends by 0.2 Å across the cell.", "Bader_charges_e": ["C -1.29"], "one_electron_levels_in_the_gap_eV": {"HSE06": ["0.19: filled, 53% on Se, 37% on Ge, 10% on C", "0.36: filled, 49% on Ge, 35% on Se, 16% on C"], "r²SCAN+rVV10 with spin–orbit coupling": ["0.20 (×2): filled", "0.45 (×2): filled"]}, "charge_correction_eV": 2.29, "nearest_atoms": ["C 0.00 0.00 1.76", "Se 0.00 1.53 0.72", "Ge 1.58 -1.11 1.65", "Ge -1.58 -1.11 1.65", "Se 0.00 -3.29 1.59", "Se 1.83 -0.93 -1.08", "Se -1.84 -0.93 -1.08", "Ge 0.00 0.62 -1.76", "Ge 1.94 3.18 1.27", "Ge -1.95 3.18 1.27"], "next_states_found": [{"higher_by_eV": {"HSE06": 0.26}, "net_spin_μB": 0, "structure": "One C lies 0.34 Å beyond the sheet's outer plane of atoms, in a hollow, with 1 Se at 1.88 Å and 2 Ge at 1.92 Å. Of the host's atoms, these have drawn apart: Ge–Se from 2.57 to 3.24 Å and Ge–Se from 2.57 to 3.25 Å. The sheet bends by 0.2 Å across the cell."}]}], "lowest_neutral_shapes_of_the_search": [{"method": "r²SCAN+rVV10, roughly, in the small cell", "above_the_lowest_eV": 0.0, "net_spin_μB": 0, "structure": "One C lies 0.49 Å beyond the sheet's outer plane of atoms, in a hollow, with 1 Se at 1.89 Å and 2 Ge at 1.91 and 1.99 Å. Of the host's atoms, these have drawn apart: Ge–Se from 2.56 to 3.41 Å. The sheet bends by 0.2 Å across the cell."}, {"method": "r²SCAN+rVV10, roughly, in the small cell", "above_the_lowest_eV": 0.45, "net_spin_μB": 0, "structure": "One Ge lies 0.60 Å outwards and 0.90 Å sideways from a site of Ge, with 1 C at 1.93 Å and 1 Se at 2.47 Å. From it, that site's other neighbours are 2 Se at 2.99 and 3.01 Å. One C lies 0.54 Å beyond the sheet's outer plane of atoms, in a hollow, with 1 Se at 1.91 Å and 2 Ge at 1.93 Å. The sheet bends by 0.2 Å across the cell."}, {"method": "r²SCAN+rVV10, roughly, in the small cell", "above_the_lowest_eV": 0.54, "net_spin_μB": 0, "structure": "One C lies 0.47 Å beyond the sheet's outer plane of atoms, in a hollow, with 1 Se at 1.86 Å and 2 Ge at 1.95 Å. Of the host's atoms, these have drawn apart: Ge–Se from 2.56 to 3.21 Å and Ge–Se from 2.56 to 3.23 Å."}, {"method": "r²SCAN+rVV10, roughly, in the small cell", "above_the_lowest_eV": 0.56, "net_spin_μB": 0, "structure": "One Ge lies 1.14 Å inwards and 1.03 Å sideways from a site of Ge, with 1 C at 1.89 Å, 1 Se at 2.43 Å and 2 Ge at 2.60 Å. From it, that site's other neighbours are 1 Se at 3.51 Å. One Se lies 0.85 Å outwards and 0.68 Å sideways from a site of Se, with 1 C at 1.91 Å and 1 Ge at 2.55 Å. From it, that site's other neighbours are 1 Ge at 3.50 Å. One C lies 1.20 Å sideways from a site of Ge, with 1 Ge at 1.89 Å and 2 Se at 1.92 Å. Those two sites are 2.56 Å apart. The sheet bends by 0.3 Å across the cell."}], "the_same_neutral_atoms_as_another_defect": {"lower_by_eV": {"HSE06": 0.89, "r²SCAN+rVV10": 0.93}, "method": "HSE06", "net_spin_μB": 0, "structure": "One Se lies 0.91 Å outwards and 1.23 Å sideways from a site of Se, with 1 C at 1.93 Å and 1 Ge at 2.42 Å. From it, that site's other neighbours are 3 Ge at 3.12, 3.31 and 3.42 Å. One C lies 0.46 Å inwards and 0.27 Å sideways from a site of Se, with 1 Se at 1.93 Å and 3 Ge at 2.00, 2.09 and 2.13 Å. Around a taken site of Se, Ge–Ge has closed from 3.80 to 3.16 Å and Ge–Ge has closed from 3.94 to 3.35 Å. The sheet bends by 0.2 Å across the cell."}, "run_times": ["r²SCAN+rVV10 single point in our DFT code (48 atoms): 20 s on 4 vCPUs (AMD EPYC).", "r²SCAN+rVV10 rough relaxations of the search, up to eight in turn, in our DFT code, 23 runs (49 atoms): 150 to 2,537 s each on 4 vCPUs (AMD EPYC 9755).", "relaxations with a learned potential, and not DFT (49 atoms): 13 s on one shared H100.", "r²SCAN+rVV10 single point in our DFT code, 7 runs (100 to 101 atoms): 39 to 231 s each on 16 vCPUs (AMD EPYC, AMD EPYC 9755).", "r²SCAN+rVV10 relaxation in our DFT code, 15 runs (101 atoms): 180 to 1,807 s each on 16 vCPUs (AMD EPYC 9755).", "HSE06 single point in our DFT code (100 atoms): 10 s on one H200.", "HSE06 relaxation in our DFT code, 20 runs (101 atoms): 14 to 41 s each on one H100.", "r²SCAN+rVV10 search for a lower electronic state in our DFT code, 7 runs (101 atoms): 287 to 475 s each on 16 vCPUs (AMD EPYC 9755).", "HSE06 search for a lower electronic state in our DFT code, 7 runs (101 atoms): 33 to 47 s each on one H100.", "screened hybrid single point in our DFT code (100 atoms): 30 s on one H200.", "screened hybrid single point with a search for a lower electronic state in our DFT code, 5 runs (101 atoms): 44 to 101 s each on one H100.", "rev-vdW-DF2 single point in our DFT code (100 atoms): 35 s on 16 vCPUs (AMD EPYC).", "rev-vdW-DF2 relaxation with a search for a lower electronic state in our DFT code, 5 runs (101 atoms): 174 to 551 s each on 16 vCPUs (AMD EPYC 9755).", "r²SCAN+rVV10 spin–orbit single point in our DFT code (100 atoms): 13 s on one H200.", "r²SCAN+rVV10 spin–orbit single point with a search for a lower electronic state in our DFT code, 5 runs (101 atoms): 13 to 34 s each on one H100."]}